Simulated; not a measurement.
{"formula": "CsTlPbF6", "space_group": "P312", "property": "effective masses", "method": {"name": "r²SCAN without spin–orbit coupling or phonons, as the bare bands' conductivity masses, averaged over each edge's carriers at 300 K", "program": "The DFT code and BoltzTraP2 26.3.1"}, "notes": ["A carrier's mass is the harmonic mean over directions.", "The distance to the next band is the least at one k-point, among the states within 0.1 eV of the edge.", "Spin–orbit coupling on its heavy atoms can change the masses markedly.", "Values are capped at 50 mₑ. A heavier mass is only rough, and the interpolation's noise can make it far too light.", "Coordinates of k are in the reciprocal axes of the conventional cell.", "The remaining notes are on the crystal's structure and ground state.", "The gap of a halide in r²SCAN is typically 25 to 35% too narrow, by our tests."], "caution": "Some of these results are doubtful; see the notes after them.", "values": {"electron_mass_mₑ": 7.3, "electron_masses_by_direction_mₑ": {"in the ab plane": 7.5, "along c": 7.0}, "electron_density_of_states_mass_mₑ": 10, "effective_density_of_conduction_states_at_300_K_per_cm3": 8.5e+20, "conduction_bottom_at": "near k = (0.67, −0.33, 0.21)", "distance_to_the_next_conduction_band_eV": 1.95, "hole_mass_mₑ": 6.9, "hole_masses_by_direction_mₑ": {"in the ab plane": 4.7, "along c": "over 50"}, "hole_density_of_states_mass_mₑ": 13, "effective_density_of_valence_states_at_300_K_per_cm3": 1.2e+21, "valence_top_at": "near k = (0.33, 0.33, 0.29)", "distance_to_the_next_valence_band_eV": 1.26}, "structure": {"cell": {"a": 6.358, "c": 6.037}, "sites": [["Cs", "1a", 0, 0, 0], ["Tl", "1d", "1/3", "2/3", 0.5], ["Pb", "1f", "2/3", "1/3", 0.5], ["F", "6l", 0.0302, 0.396, 0.3034]], "relaxed_in": "r²SCAN", "starting_structure": "a calculated one from the Alexandria database"}, "ground_state": {"method": "r²SCAN", "program": "dft", "energy_above_hull_meV_per_atom": 64, "magnetic_order": "none"}, "notes_on_the_results": {"notes": ["Holes, whose edge lies at a point near k = (0.33, 0.33, 0.29): 4.67 mₑ in the ab plane and 150 along c, with a harmonic mean of 6.90. Their density-of-states mass, with all bands and valleys, is 12.9 mₑ. At the edge's own wavevector, the next band lies 1.43 eV lower. Among the states within 0.1 eV of the edge, that vertical distance falls to about 1.26 eV."], "on_the_method": {"known_error": "We have no test on bands as narrow as its electrons' and holes', whose masses depend strongly on the functional, and whose real carriers often hop as small polarons."}}, "run_times": {"this_property": ["r²SCAN single point with band energies, 2 runs (9 atoms, 4×4×4 k-mesh): 9 s (bands at 2 k-points) and 14 s (bands at 44 k-points) on 4 vCPUs (Intel Xeon).", "r²SCAN single point with band energies, 3 runs (9 atoms, 4×4×4 k-mesh): from 9 s (bands at 215 k-points) to 21 s (bands at 320 k-points) on 16 vCPUs (Intel Xeon), summing to 49 s.", "BoltzTraP2, band interpolation and Boltzmann transport (9 atoms, 2 bands, 219 irreducible k-points): 3 s on 4 vCPUs (AMD EPYC).", "Together these used 15 vCPU-minutes."]}}